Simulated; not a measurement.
{"formula": "SrNi2GeAs", "space_group": "I4mm", "property": "electric field gradients and quadrupole couplings", "method": {"name": "r²SCAN", "program": "our DFT code", "known_error": "In our tests on 74 crystals, 83 quadrupole couplings of various elements lay typically 10% from the measured ones, and within 25% four times in five, though small ones can be far off."}, "notes": ["The gradients are for atoms at rest. Vzz is the tensor's principal value of largest size. A coupling is the size of eQVzz/h, for the isotope's tabulated quadrupole moment Q (Stone, IAEA, INDC(NDS)-0833, 2021).", "The gradient at Ni is less sure than the known error says. In our repeats of gradients over 0.3 × 10²¹ V/m² that passed our other checks, our DFT code's and VASP's sizes differed by over a quarter at 17 of 48 sites of Ni and 12 of 44 of Ir, against 4% of all others."], "caution": "Some of these results are doubtful; see the notes after them.", "structure": {"cell": {"a": 4.14, "c": 10.34}, "sites": [["Sr", "2a", 0, 0, 0], ["Ni", "4b", 0, 0.5, 0.2487], ["Ge", "2a", 0, 0, 0.3566], ["As", "2a", 0, 0, 0.6392]], "relaxed_in": "r²SCAN", "starting_structure": "a calculated one from the Open Quantum Materials Database"}, "values": {"sites": {"Sr": {"Vzz_1e21_V_per_m2": -1.71, "asymmetry": 0.0, "isotope": "87Sr", "quadrupole_coupling_size_MHz": 12.6, "highest_NQR_line_MHz": 2.1}, "Ni": {"Vzz_1e21_V_per_m2": -1.17, "asymmetry": 0.64, "isotope": "61Ni", "quadrupole_coupling_size_MHz": 4.59, "highest_NQR_line_MHz": 2.44}, "Ge": {"Vzz_1e21_V_per_m2": 12.3, "asymmetry": 0.0, "isotope": "73Ge", "quadrupole_coupling_size_MHz": 58.1, "highest_NQR_line_MHz": 9.68}, "As": {"Vzz_1e21_V_per_m2": 11.9, "asymmetry": 0.0, "Vzz_axis": "along c", "isotope": "75As", "quadrupole_coupling_size_MHz": 89.7, "highest_NQR_line_MHz": 44.8}}}, "ground_state": {"method": "r²SCAN", "program": "our DFT code", "energy_above_hull_meV_per_atom": 38, "magnetic_order": "none"}, "notes_on_the_results": {"notes": ["By Löwdin's projections, As's p orbital along the axis of Vzz holds 1.14 electrons, and the two across it 1.33 each on average. These counts move charge from anions to cations, so they compare only between sites with like neighbours, and to about 0.03 electron. In our tests an imbalance of under 0.2 electron followed the gradient poorly.", "At Sr, Ni and Ge, a coarser mesh of k-points may change the gradient by up to a quarter, or by 0.04 × 10²¹ V/m² where it is small."]}, "run_times": {"this_property": ["Our DFT code, r²SCAN single point with electric field gradients, 2 runs (5 atoms): 26 s (2,025 k-points) and 45 s (4,608 k-points) on 4 vCPUs (AMD EPYC).", "Our DFT code, r²SCAN single point (5 atoms, 972 k-points): 24 s on 4 vCPUs (AMD EPYC).", "Together these used 6.3 vCPU-minutes."]}}